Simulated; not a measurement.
{"formula": "Mn4ZnAlC2", "space_group": "P-6m2", "property": "plasma frequency and Fermi velocity", "method": {"name": "r²SCAN", "program": "The DFT code and BoltzTraP2 26.3.1", "known_error": "In our tests on 28 metals, its plasma frequencies missed the measured ones by 13% in the median and were mostly too high, most of all in the magnets Fe and FeSn, at 1.7 and 2.6 times the measured."}, "notes": ["BoltzTraP2 interpolated the bands from 312 irreducible k-points. The sums over the Fermi surface are at 300 K, without spin–orbit coupling. The plasma frequency is Drude's, unscreened. All electrons are taken to have one mean free path λ, which isn't calculated. Correlations that make electrons heavier are left out.", "These are the figures of the magnetic order that is given, and can change much with that order.", "The remaining notes are on the crystal's structure and ground state.", "r²SCAN can give a metal moments that are too large, or that the real one lacks, and can choose the wrong order."], "structure": {"cell": {"a": 2.874, "c": 12.755}, "sites": [["Mn", "2g", 0, 0, 0.335], ["Mn", "2h", "1/3", "2/3", 0.166], ["Zn", "1a", 0, 0, 0], ["Al", "1d", "1/3", "2/3", 0.5], ["C", "2i", "2/3", "1/3", 0.2496]], "relaxed_in": "r²SCAN", "starting_structure": "a calculated one, made by putting other elements into a structure from the Materials Project or the Crystallography Open Database and relaxing it with the learned potential PET-OMat"}, "values": {"plasma_frequency_eV": 2.36, "rms_fermi_velocity_1e5_m_per_s": 2.63, "resistivity_times_mean_free_path_1e-16_ohm_m2": 26.0, "lowest_plasma_frequency_eV": 2.19, "highest_plasma_frequency_eV": 2.68, "resistivity_times_mean_free_path_along_best_axis_1e-16_ohm_m2": 22.7, "resistivity_times_mean_free_path_along_worst_axis_1e-16_ohm_m2": 28.0}, "ground_state": {"method": "r²SCAN", "program": "dft", "energy_above_hull_meV_per_atom": 11, "magnetic_order": "antiferromagnetic"}, "notes_on_the_results": {"notes": ["The plasma frequency is 2.19 eV in the ab plane and 2.68 along c, with a root mean square of 2.36. On their own k-mesh, these sums have 0.35 states per eV and atom at the Fermi level.", "The resistivity times λ is 28.0 × 10⁻¹⁶ Ω m² in the ab plane and 22.7 along c, with a harmonic mean of 26.0."]}, "run_times": {"this_property": ["r²SCAN single point with band energies, 3 runs (8 atoms, 1,156 k-points, spin-polarised): from 16 s (bands at 111 k-points) to 23 s (bands at 320 k-points) on 16 vCPUs (AMD EPYC), summing to 55 s.", "BoltzTraP2, band interpolation and Boltzmann transport, 2 runs (8 atoms, 6 bands): 5 s (111 irreducible k-points) and 6 s (312 irreducible k-points) on 4 vCPUs (AMD EPYC).", "Together these used 15 vCPU-minutes."]}}